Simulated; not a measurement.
{"formula": "Na3Cr2VO6", "space_group": "C2/m", "property": "magnetic ground state among collinear orders", "method": {"name": "r²SCAN+U (U = 1 eV on Cr and 1 eV on V)", "program": "dft", "known_error": "On oxides and halides with a U in our tests, it told rightly whether a magnet has a net moment or is an antiferromagnet in 158 of 184, missed measured ordered moments by 0.3 μB on average, and gave an order to 10 of 11 that really have none. Its competing phases and elements may have used any of our builds. Put on one zero, their energies agreed within 0.13 meV per atom in nine of ten, but about one magnetic run in fifty ended in another state."}, "notes": ["The moments are spins alone, and a site's is that within a sphere whose radius is about 0.4 of its atom's shortest bond.", "In our tests on oxides, the gap in r²SCAN with a U missed measured ones by 0.5 eV on average, and was about as often too wide as too narrow."], "caution": "Some of these results are doubtful; see the notes after them.", "values": {"magnetic_order": "ferrimagnetic", "kind_of_order_is_decided_in_this_method": false, "net_moment_μB_per_formula_unit": 4.0, "magnetisation_T": 0.38, "site_moments_μB": {"Cr": 2.44, "V": -1.51}, "list_of_orders": [{"order": "the ground state's order (spins opposed in none of the Cr–Cr pairs at 3.01 Å, all of the Cr–V pairs at 3.01 Å, none of the Cr–Cr pairs at 5.56 Å and all of the Cr–V pairs at 5.56 Å)", "energy_meV_per_magnetic_atom": -23}, {"order": "spins opposed in none of the Cr–Cr pairs at 3.01 Å, all of the Cr–V pairs at 3.01 Å, all of the Cr–Cr pairs at 5.56 Å and none of the Cr–V pairs at 5.56 Å", "energy_meV_per_magnetic_atom": -23}, {"order": "spins opposed in 2/3 of the Cr–Cr pairs at 3.01 Å, 2/3 of the Cr–V pairs at 3.01 Å, half of the Cr–Cr pairs at 5.56 Å and none of the Cr–V pairs at 5.56 Å", "energy_meV_per_magnetic_atom": -16.4}, {"order": "spins opposed in all of the Cr–Cr pairs at 3.01 Å, half of the Cr–V pairs at 3.01 Å, half of the Cr–Cr pairs at 5.56 Å and half of the Cr–V pairs at 5.56 Å", "energy_meV_per_magnetic_atom": -15.1}, {"order": "parallel spins", "energy_meV_per_magnetic_atom": 0}]}, "structure": {"cell": {"a": 5.204, "b": 8.935, "c": 5.589, "beta": 108.33}, "sites": [["Na", "2a", 0, 0, 0], ["Na", "4g", 0, 0.3332, 0], ["Cr", "4h", 0, 0.1651, 0.5], ["V", "2d", 0, 0.5, 0.5], ["O", "4i", 0.2251, 0, 0.7033], ["O", "8j", 0.234, 0.3331, 0.6981]], "relaxed_in": "r²SCAN+U (U = 1 eV on Cr and 1 eV on V)", "starting_structure": "a calculated one from the Alexandria database"}, "ground_state": {"method": "r²SCAN+U", "program": "dft", "energy_above_hull_meV_per_atom": 4}, "notes_on_the_results": {"notes": ["By their coarse meshes of k-points, the list's energies can be several meV off.", "The magnetic order is undecided, since the lowest states are too close to rank with confidence. One of them has opposed spins and no net moment, and the values are for another. Spins are parallel out to 2.95 Å, and opposed in all of the Cr–V pairs at 2.99 Å and in none of the Cr–Cr pairs at 3.01 Å.", "This is the lowest state found from 15 collinear starts. The list's distances and energies, per Cr or V atom, are from rougher runs with fewer k-points, on the structure relaxed from parallel spins. With the two compared states relaxed and with the full k-points, this state lies 28 meV per Cr or V atom below parallel spins. The list leaves out further states, from −16.4 up.", "The electrons with a U may settle in several states, and this is the lowest that a search found in this cell. A run that starts from free atoms' orbitals, with high parallel spins, ends instead in another insulating state. That lies 2 meV per atom above the lowest state that a search of the orbitals finds, with both on a starting guess that a learned potential had relaxed and DFT hadn't."]}}